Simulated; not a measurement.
{"material": "amorphous Al₂O₃", "defect": "V in place of Al", "method": "These results are calculated by density functional theory, in the hybrid HSE06 unless a key names another functional. The film is modelled by 6 periodic cells, with no surface, which were chosen from 8 for a low energy and a wide gap. First the learned potential PET-MAD-S 1.6 quenched them from the melt at about 60 K/ps, with springs to keep hot anions from pairing. r²SCAN then aged each by keeping whichever of over 100 local disturbances lowered it, and r²SCAN+rVV10 relaxed it to zero stress. Plain r²SCAN then relaxed its atoms once more. Each site is a random Al atom of a cell. The film only relaxes about the defect, and isn't melted or annealed with it, so an impurity that was there during growth may be bonded otherwise. Our plane-wave PAW DFT code relaxed each charge at fixed volume and spin, first in r²SCAN (500 eV) from distorted starts and from the neighbouring charges' structures, and then in HSE06 (450 eV) from the best of those, at the k-point (¼, ¼, ¼), with Γ too for the band edges. Spin–orbit coupling and zero-point motion are left out. Charged cells have Kumagai and Oba's correction, and vertical levels that of Gake et al., both in our own code, with the film's dielectric constants from perturbation theory in r²SCAN, at Γ in one to three of its cells.", "known_error": "In our tests, mostly on vacancies, H and main-group guests in oxides and nitrides, a site's thermodynamic level in HSE06 moved by 0.05 eV in VASP at the same structures (root mean square), by 0.2 in a cell four times as large, and by 0.2 with 60% more starts, which moved a mean of six sites by 0.1. Most hardly moved, and a few by 1 eV or more. Those starts moved HSE06's vertical levels by 0.4 eV, and formation energies in both HSE06 and r²SCAN by 0.2, apart from two sites in Si₃N₄. Where we compared them, HSE06's gaps of such cells lay from about 1.5 eV under measured ones (SiO₂ and AlN) to about 1 over (Nb₂O₅), so whether a level near an edge is in a real film's gap isn't settled.", "check_against_measurements": "In HSE06, eleven vertical levels in amorphous oxides were 0.9 eV from measured absorption, photoemission and detrapping energies (root mean square), which misses our bar of 0.6, though an absorption also has the attraction that these leave out. The error in a change was 1.2 eV, against 2.1 for predicting none. HSE06's thermodynamic levels in two silicate glasses failed against redox potentials in melts: under 80% of pairs were in order, and changes were worse than predicting none. A melt compensates each charge and these cells don't, and the errors follow the defect's charge, by about 1 eV for each unit.", "definitions": "A level is the Fermi level at which two relaxed charges are equal in energy, whatever barrier lies between them. A vertical level keeps the atoms of its first charge, and has no attraction between electron and hole. Each method's edges are its own highest filled and lowest empty levels of the same cell with nothing added. They can be tail states, and they and the film's own traps can lie on the miscoordinated atoms that a fast quench leaves. U is the level at which a charge gains an electron less that at which it loses one. It is given only at sites where every carrier is on or beside the defect, and the spin on the V changes in both steps with no bond between anions made or broken, so its mean needn't be the difference of the mean levels. A carrier counts as spread if under about half of it lies in a sphere of 15 atoms' volume. So small a cell can't hold a shallow, hydrogen-like state. A state with no unpaired electron is spin-restricted. Each method has its own state of each charge, which is the lowest that it found, except that one with a spread carrier has to be 0.7 eV lower to count, and one with a carrier trapped elsewhere 0.5 eV. Charges that weren't tried can be lower, as the film itself can trap further carriers. A bond is any contact within 0.45 Å of the covalent radii's sum that no third atom bridges at over 80°. Formation energies have the Fermi level at the method's own valence edge, and exchange atoms with bcc V and fcc Al. They leave out what the glass itself gained, where undoing the defect shows a gain. If the V held all the change, its formal valence would be the charge plus 3. An atom's spin or share is that in its Voronoi cell.", "charges_tried": ["+2", "+1", "0", "−1"], "site": "2 of 6", "place_angstrom": [10.92, 10.19, 6.19], "bonds_of_the_Al_that_was_there_in_r2scan": "O at 1.70, O at 1.73, O at 1.76, O at 1.79 Å", "the_host_cells_atoms_by_number_of_bonds_in_r2scan": {"Al": {"4": 15, "5": 23, "6": 6}, "O": {"3": 53, "4": 13}}, "structure_before_relaxing_made_from_the_r2scan_host": {"lattice_angstrom": [[10.613, 0.201, -0.081], [0.205, 10.437, 0.081], [-0.082, 0.079, 10.507]], "positions_angstrom": {"Al1": [0.09, 1.56, 0.84], "Al2": [10.36, 4.73, 2.03], "Al3": [6.08, 9.12, 5.41], "Al4": [9.08, 7.19, 0.72], "Al5": [1.1, 4.56, 4.69], "Al6": [6.62, 8.23, 0.24], "Al7": [9.06, 8.56, 5.36], "Al8": [1.17, 6.33, 0.69], "Al9": [4.14, 3.89, 6.07], "Al10": [7.08, 5.2, 1.77], "Al11": [8.58, 2.74, 2.85], "Al12": [2.58, 0.48, 10.49], "Al13": [9.51, 4.34, 10.03], "Al14": [2.22, 7.5, 3.26], "Al15": [2.23, 0.08, 2.8], "Al16": [2.49, 2.92, 2.47], "Al17": [5.13, 1.25, 6.06], "Al18": [7.21, 7.86, 8.08], "Al19": [0.53, 5.56, 7.91], "Al20": [8.42, 10.6, 7.16], "Al21": [1.73, 3.21, 9.79], "Al22": [7.7, 0.56, 4.2], "Al23": [4.94, 3.39, 0.65], "Al24": [4.23, 6.46, 1.15], "Al25": [4.42, 6.78, 4.52], "Al26": [8.57, 10.39, 1.24], "Al27": [3.4, 0.84, 7.99], "Al28": [3.11, 9.39, 5.75], "Al29": [7.22, 7.48, 3.51], "Al30": [3.38, 5.25, 9.05], "Al31": [4.31, 8.61, 8.99], "Al32": [5.32, 0.55, 1.58], "Al33": [9.28, 2.84, 5.79], "Al34": [1.35, 7.0, 5.89], "Al35": [0.6, 8.96, 0.97], "Al36": [8.89, 1.88, 8.99], "Al37": [0.77, 8.59, 8.83], "Al38": [8.07, 4.79, 7.88], "Al39": [5.87, 0.5, 9.29], "Al40": [1.98, 2.05, 5.36], "Al41": [5.67, 2.74, 3.42], "Al42": [5.21, 6.2, 7.2], "Al43": [8.29, 5.3, 4.63], "O44": [8.32, 8.74, 7.01], "O45": [2.55, 9.13, 3.89], "O46": [5.61, 7.96, 4.1], "O47": [4.9, 7.86, 0.37], "O48": [7.68, 9.16, 4.2], "O49": [2.32, 1.61, 3.64], "O50": [1.3, 4.11, 2.92], "O51": [4.42, 4.56, 7.69], "O52": [2.65, 3.84, 5.13], "O53": [8.09, 3.51, 9.12], "O54": [4.93, 5.49, 5.53], "O55": [3.56, 0.18, 1.6], "O56": [6.92, 5.65, 3.52], "O57": [7.93, 7.68, 9.81], "O58": [6.89, 6.04, 7.9], "O59": [4.64, 10.19, 5.4], "O60": [0.76, 0.08, 1.77], "O61": [8.58, 7.0, 4.72], "O62": [9.1, 1.82, 7.19], "O63": [3.36, 1.94, 6.51], "O64": [9.35, 4.43, 3.54], "O65": [6.83, 9.94, 0.89], "O66": [7.57, 0.63, 8.7], "O67": [8.4, 4.39, 6.17], "O68": [5.33, 2.82, 5.15], "O69": [6.1, 9.01, 8.99], "O70": [10.71, 7.76, 10.08], "O71": [4.14, 6.87, 8.51], "O72": [3.13, 7.54, 5.64], "O73": [3.75, 6.57, 2.88], "O74": [10.49, 2.8, 9.6], "O75": [10.85, 8.54, 5.49], "O76": [1.85, 2.16, 0.93], "O77": [9.48, 8.92, 1.32], "O78": [8.15, 2.31, 4.53], "O79": [1.4, 6.33, 4.22], "O80": [1.78, 4.55, 8.55], "O81": [2.77, 6.14, 10.64], "O82": [0.5, 5.4, 6.19], "O83": [0.35, 2.83, 5.37], "O84": [1.73, 7.82, 1.67], "O85": [5.88, 7.9, 6.69], "O86": [1.59, 0.27, 5.76], "O87": [7.36, 7.29, 1.71], "O88": [10.36, 6.49, 1.81], "O89": [0.6, 4.6, 0.35], "O90": [8.48, 0.91, 2.59], "O91": [5.16, 1.19, 7.84], "O92": [9.6, 5.42, 8.55], "O93": [9.32, 0.88, 0.03], "O94": [9.36, 10.47, 5.44], "O95": [4.26, 3.12, 2.33], "O96": [1.21, 7.22, 7.77], "O97": [6.96, 3.41, 2.33], "O98": [9.81, 3.02, 1.61], "O99": [6.74, 0.37, 5.86], "O100": [2.28, 1.61, 9.1], "O101": [5.49, 5.13, 0.93], "O102": [5.94, 1.0, 3.18], "O103": [5.6, 1.76, 0.26], "O104": [8.56, 5.19, 0.74], "O105": [3.3, 9.5, 7.62], "O106": [3.5, 3.78, 10.14], "O107": [4.25, 10.33, 9.73], "O108": [1.6, 9.6, 10.1], "O109": [10.49, 9.99, 7.86], "V110": [10.92, 10.19, 6.19]}}, "gap_in_hse06_ev": 5.55, "gap_in_r2scan_ev": 4.45, "levels": [{"charges": "+2/+1", "above_valence_edge_in_hse06_ev": 0.93, "below_conduction_edge_in_hse06_ev": 4.62, "above_valence_edge_in_r2scan_ev": 0.52}, {"charges": "+1/0", "above_valence_edge_in_hse06_ev": 2.63, "below_conduction_edge_in_hse06_ev": 2.92, "above_valence_edge_in_r2scan_ev": 2.07}, {"charges": "0/−1", "above_valence_edge_in_hse06_ev": 4.51, "below_conduction_edge_in_hse06_ev": 1.04, "above_valence_edge_in_r2scan_ev": 3.77}], "vertical_levels": [{"from_charge": "+2", "to_charge": "+1", "above_valence_edge_in_hse06_ev": 2.41, "below_conduction_edge_in_hse06_ev": 3.14}, {"from_charge": "+1", "to_charge": "+2", "above_valence_edge_in_hse06_ev": -0.44, "below_conduction_edge_in_hse06_ev": 6.0, "notes_on_hse06": ["Here it lies within the valence band."]}, {"from_charge": "+1", "to_charge": "0", "above_valence_edge_in_hse06_ev": 4.04, "below_conduction_edge_in_hse06_ev": 1.52}, {"from_charge": "0", "to_charge": "+1", "above_valence_edge_in_hse06_ev": 1.25, "below_conduction_edge_in_hse06_ev": 4.31}, {"from_charge": "−1", "to_charge": "0", "above_valence_edge_in_hse06_ev": 2.88, "below_conduction_edge_in_hse06_ev": 2.68}], "u_by_charge_in_hse06_ev": {"+1": 1.7, "0": 1.88}, "states_in_hse06": [{"charge": "+2", "unpaired_electrons": 0, "lowest_of_the_charges_tried_at_fermi_levels": "below 0.93 eV", "formation_energy_in_r2scan_ev": -0.22, "correction_included_in_hse06_ev": 1.08, "bonds_of_the_added_V": "O at 1.65, O at 1.67, O at 1.73, O at 1.76, O at 2.60 Å", "other_minima": [{"uncorrected_energy_over_this_in_hse06_ev": 0.25, "unpaired_electrons": 2, "carriers": "some trapped elsewhere in the film"}], "unpaired_electrons_tried_in_either_method": [0, 2], "starts": {"HSE06": 2, "r²SCAN": 14}, "largest_force_ev_per_angstrom": 0.021, "relaxed_positions_of_atoms_that_moved_over_0.15_angstrom": {"Al20": [8.12, 10.72, 7.15], "Al22": [7.56, 0.6, 4.09], "Al37": [1.12, 8.48, 8.87], "O44": [8.35, 8.89, 7.08], "O62": [9.17, 1.67, 7.16], "O63": [3.24, 1.8, 6.49], "O66": [7.48, 0.76, 8.71], "O109": [10.8, 9.91, 7.87]}}, {"charge": "+1", "unpaired_electrons": 1, "carriers": "on or beside the defect", "lowest_of_the_charges_tried_at_fermi_levels": "above 0.93 eV and below 2.63 eV", "formation_energy_in_r2scan_ev": 0.3, "correction_included_in_hse06_ev": 0.33, "bonds_of_the_added_V": "O at 1.68, O at 1.75, O at 1.84, O at 1.88, O at 2.47 Å", "atoms_with_most_spin": [{"atom": "V110", "spin": 0.94}], "unpaired_electrons_tried_in_either_method": [1], "starts": {"HSE06": 1, "r²SCAN": 9}, "largest_force_ev_per_angstrom": 0.006, "relaxed_positions_of_atoms_that_moved_over_0.15_angstrom": {"Al20": [8.19, 10.68, 7.1], "Al37": [1.02, 8.45, 8.89], "O62": [9.21, 1.69, 7.15], "O108": [1.73, 9.52, 10.14], "O109": [10.69, 9.9, 7.98], "V110": [10.86, 10.32, 6.36]}}, {"charge": "0", "unpaired_electrons": 2, "carriers": "on or beside the defect", "lowest_of_the_charges_tried_at_fermi_levels": "above 2.63 eV and below 4.51 eV", "formation_energy_in_r2scan_ev": 2.37, "bonds_of_the_added_V": "O at 1.80, O at 1.83, O at 1.87, O at 1.99, O at 2.46 Å", "atoms_with_most_spin": [{"atom": "V110", "spin": 1.82}], "unpaired_electrons_tried_in_either_method": [0, 2], "starts": {"HSE06": 1, "r²SCAN": 13}, "largest_force_ev_per_angstrom": 0.024, "relaxed_positions_of_atoms_that_moved_over_0.15_angstrom": {"Al20": [8.28, 10.62, 7.1], "O109": [10.49, 9.98, 8.07], "V110": [10.87, 10.4, 6.36]}}, {"charge": "−1", "unpaired_electrons": 3, "carriers": "on or beside the defect", "lowest_of_the_charges_tried_at_fermi_levels": "above 4.51 eV", "formation_energy_in_r2scan_ev": 6.15, "correction_included_in_hse06_ev": 0.08, "bonds_of_the_added_V": "O at 1.90, O at 1.97, O at 2.06, O at 2.07, O at 2.45 Å", "atoms_with_most_spin": [{"atom": "V110", "spin": 2.62}], "unpaired_electrons_tried_in_either_method": [1, 3], "starts": {"HSE06": 1, "r²SCAN": 12}, "largest_force_ev_per_angstrom": 0.011, "relaxed_positions_of_atoms_that_moved_over_0.15_angstrom": {"Al3": [6.17, 9.1, 5.67], "Al12": [2.57, 0.28, 10.36], "Al28": [3.08, 9.47, 5.6], "Al31": [4.41, 8.63, 8.47], "Al37": [0.52, 8.51, 8.82], "O44": [7.88, 8.68, 6.77], "O46": [5.77, 7.89, 4.4], "O47": [5.02, 7.86, 0.74], "O48": [7.79, 9.17, 4.05], "O62": [9.31, 1.77, 7.21], "O81": [2.79, 6.06, 10.78], "O85": [5.49, 8.0, 7.01], "O86": [1.73, 0.41, 5.6], "O105": [3.21, 9.57, 7.46], "O107": [4.2, 10.19, 9.57], "O108": [1.45, 9.56, 10.0], "O109": [9.88, 9.69, 8.05], "V110": [10.98, 10.42, 6.47]}}]}